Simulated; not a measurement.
{"formula": "ZrW4O12", "space_group": "I4/mmm", "property": "surface energy and work function", "of": {"face": "(3 0 1)", "termination": "O, with half a plane of W at 0.10 Å and 2 O at 0.85 Å beneath it as cut"}, "method": {"name": "r²SCAN on a slab", "program": "dft", "known_error": "In our r²SCAN tests, work functions were 0.2 eV too low on average and up to 0.7 (37 faces of 16 crystals), and five elements' mean surface energies within 21% of measurement; compounds' are untested."}, "notes": ["The surface stress is rough: in our test on one face of a metal, it went from 0.8 to 1.9 N/m with the mesh and the thickness.", "The cut isn't flat, but goes round some atoms.", "The cut breaks 11.3 W–O (1.90 to 1.96 Å) and 2.3 Zr–O (2.30 Å) bonds per nm², for the two new faces together.", "The slab's atoms weren't shaken in DFT, so any distortion that orders the orbitals at the face may have been missed. In our tests with a U on six faces whose ions have a choice of orbitals, shaking lowered two surface energies, by 12 and 23%.", "The slab is bare and stoichiometric. A learned potential (PET-OMat) chose its cut and starting positions, from which r²SCAN relaxed it, with its middle held. A reconstruction may have been missed, and no other thickness was tried.", "The values leave out spin–orbit coupling."], "caution": "Some of these results are doubtful; see the notes after them.", "structure": {"cell": {"a": 7.61, "c": 7.296}, "sites": [["Zr", "2a", 0, 0, 0], ["W", "8f", 0.25, 0.25, 0.25], ["O", "8h", 0.298, 0.298, 0], ["O", "16n", 0, 0.2431, 0.1878]], "relaxed_in": "r²SCAN", "starting_structure": "a calculated one from the Alexandria database", "slab": {"atoms": 85, "thickness_A": 12.0, "surface_cell": {"a": 7.61, "b": 12.19, "gamma": 108.2}}}, "values": {"surface_energy_J_per_m2": 1.0, "work_function_eV": 4.05, "tensile_surface_stress_averaged_over_directions_N_per_m": 1.2, "outer_atoms_move_out_from_slab_middle_A": {"O": 0.64}}, "ground_state": {"method": "r²SCAN", "program": "dft", "energy_above_hull_meV_per_atom": 118, "magnetic_order": "none"}, "notes_on_the_results": {"notes": ["Relaxing forms new W–O bonds of 1.94 Å in place of severed ones.", "It moves W atoms by up to 2.1 Å, so the values are of a face that has rearranged, and may no longer end as it was cut.", "In r²SCAN+U (U = 3 eV on W) the crystal has a gap of 0.41 eV. Here it's relaxed and cut without the U, which our slabs keep only for closed shells, or for magnets with a clear gap. The slab's d or f electrons may still have settled in other orbitals than the crystal's, which isn't checked directly."]}, "run_times": {"this_property": ["The learned potential PET-OMat, first guess at the structure, which DFT may not use (17 atoms): 8 s on 4 vCPUs (AMD EPYC).", "The learned potential PET-OMat, screening and relaxations of candidate slabs, 3 runs (at most 112 atoms): from 3.0 min (1 face) to 17 min (13 faces) on 16 vCPUs, summing to 23 min.", "r²SCAN relaxation in a fixed cell, 3 runs (cell with vacuum): from 89 s (51 atoms, 25 k-points, 9 steps) to 3.5 min (85 atoms, 15 k-points, 9 steps) on 16 vCPUs, summing to 6.6 min.", "r²SCAN single point, 6 runs: from 29 s (17 atoms, 1,053 k-points) to 3.4 min (85 atoms, 40 k-points, cell with vacuum) on 16 vCPUs, summing to 7.5 min.", "Together these used 10 vCPU-hours.", "These runs were for 3 cuts of its faces together."]}}